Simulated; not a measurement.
{"formula": "Sr3SmRhO6", "space_group": "R-3c", "property": "barrier to an ion's migration", "of": {"ion": "Sr", "charge": 2, "mechanism": "interstitial", "path": "the easiest"}, "method": {"name": "r²SCAN in a supercell, on paths from nudged elastic bands in the learned potential PET-OMat", "program": "Our DFT code, with UPET 0.3.1 and ASE 3.30 for the paths", "known_error": "For insulators' own interstitials we have compared only four barriers with measurements, and plain r²SCAN was 0.2 to 0.4 eV too low for F in three fluorites, and 0.06 for Ag in AgBr."}, "notes": ["The barrier is the least energy, above the lowest form of one isolated interstitial, at which the hops that were found join into an endless path. The energy to make the interstitial, its binding to other defects, and zero-point motion are left out.", "The supercell has 66 atoms and repeats every 9.8 Å, with the crystal's lattice held. The interstitial is made by adding Sr²⁺, against a uniform background charge, so no polaron goes with it.", "The potential's own figures, the hops' lengths and the size corrections come from structures that the learned potential PET-OMat relaxed and DFT didn't. The potential was trained on PBE, and has no notion of charge.", "Each energy has its own size correction, for the strain between the defect and its periodic copies, which the potential finds in a cell of 198 atoms.", "The search follows a limited number of forms and hops, and can miss a lower path.", "Fixed settings of the search for hops, unless a run says otherwise: BFGS relaxes the defect's forms to 0.015 eV/Å or for 150 steps, whichever comes first. Each hop is first relaxed halfway along, in up to 5 of the roomiest ways past the atoms in between. Only hops that may bear on a barrier, and a few more, get a band, by one of those ways. Another way gets one only if its middle lies below that band's top, so a lower way can be missed. A band starts with 5 to 9 images between its ends, and has springs of 1 eV/Å² and the improved tangent. FIRE moves it to 0.3 eV/Å or for 25 steps, and then, with its top image climbing and looser limits for the others, to 0.04 eV/Å or for 80 steps. A band that passes a resting place is split there. A top image that hasn't settled is then moved on its own, by BFGS. A hop is given up if its ends relax to other places, if over 0.12 eV/Å is left on its top image, or if an atom jumps over 2.2 Å between images. In a larger cell BFGS relaxes each form and saddle to 0.01 eV/Å or for 110 steps, with a saddle kept from moving along its unstable mode, or along its band if none is found. It counts as lost there if its fastest atom's distance to one of its 4 nearest neighbours changes by over 0.3 Å. Any band still running 120 minutes into the search is stopped, and so is any relaxation at 180 minutes.", "Fixed settings of the denser bands in PET-OMat: up to 12 hops that still have no saddle, and may decide the easiest path or the barrier that was asked for, get such bands from two starts, and keep the lower. Those have 7 to 35 images between their ends, whatever number the run has set, and springs of 5 eV/Å². FIRE moves them whole for up to 250 steps, and only then do their top images climb, by BFGS. They are given up 220 minutes into the search, and in this potential the search's other two limits on time are 180 minutes longer than usual.", "Fixed settings of DFT's correction of a hop: it takes up to 10 quasi-Newton steps, which start from the potential's force constants and move no atom over 0.2 Å. They end once the next is predicted to change the energy by under 0.02 eV, or 0.06 after the last that is allowed, and that change is added. A saddle whose first forces reach 0.15 eV/Å (rms) is also tested by a step off it, if any step is left.", "The remaining notes are on the crystal's structure and ground state.", "Sm is calculated as trivalent, with its 4f electrons held in the core, so their moment and levels are left out. Its PAW file is pslibrary's, regenerated with an added f projector that was set by agreement with VASP.", "Sm's empty 4f level may really lie below the conduction band, and narrow the gap.", "The gap in r²SCAN is usually too narrow, unless a real 4f level lies inside it."], "caution": "Some of these results are doubtful; see the notes after them.", "structure": {"cell": {"a": 9.808, "c": 11.466}, "sites": [["Sr", "18e", 0.3698, 0, 0.25], ["Sm", "6a", 0, 0, 0.25], ["Rh", "6b", 0, 0, 0], ["O", "36f", 0.0235, 0.1816, 0.3908]], "relaxed_in": "r²SCAN", "starting_structure": "a calculated one from the Materials Project"}, "values": {"barrier_eV": 0.31, "path_crosses_the_crystal": "along c", "hops_calculated_in_DFT": [{"between": "two like interstitial sites", "atoms_move_by_Å": [2.14, 2.13], "saddle_above_the_lowest_form_eV": 0.31}], "neighbours_of_the_ion_that_moves_farthest": {"at_the_limiting_saddle": "4 O at 2.27 to 2.46 Å, 1 more O at 2.70 Å and 1 Sm at 2.83 Å", "nearest_other_atom_there": "Sr at 2.77 Å", "nearest_O_there_had_they_not_moved": "2.13 to 2.44 Å", "nearest_O_when_it_is_on_its_lattice_site": "8 at 2.55 to 2.74 Å"}, "size_correction_in_the_barrier_eV": -0.03, "by_the_learned_potential_alone": {"barrier_eV": 0.28, "energies_along_the_limiting_hop_without_size_correction_eV": [0.0, 0.07, 0.22, 0.31, 0.26, 0.1, 0.01], "limiting_hop_bows_by_Å": 0.1}}, "ground_state": {"method": "r²SCAN", "program": "our DFT code", "energy_above_hull_meV_per_atom": 0, "magnetic_order_without_4f_moments": "none"}, "notes_on_the_results": {"notes": ["As the potential relaxes it, without DFT, the interstitial is at (0.44, 0.11, 0.08), with 6 O at 2.29 to 2.59 Å, 1 Sm at 2.66 Å and 2 Sr at 2.75 Å.", "On the potential's interstitial and saddle, r²SCAN found forces of 0.15 eV/Å (rms). Relaxing them in r²SCAN moved atoms by up to 0.05 Å. That took 1 step for the interstitial and 1 step for the saddle.", "Of 8 candidate hops, the potential has a finished band for each. With no correction for the cell's size, it has the limiting hop's top at 0.31 eV. The lowest hops that this calculation left to the potential are one in which 2 atoms move together, by 3.16 and 2.13 Å, with its top at 1.61 eV; one in which 2 atoms move together, by 3.99 and 2.13 Å, at 1.73 eV; another in which 2 atoms move together, by 3.16 and 2.13 Å, at 1.73 eV.", "Joining hops into one network in all three directions takes 1.50 eV, by a calculation that rests partly on structures which only the potential relaxed.", "To the potential this lattice is squeezed, with a mean pressure of 2.8 GPa, which can shift its own values.", "In the supercell the potential has 0.31 eV for the saddle that limits its own easiest path, and on the same structures, with no atom moved, a second potential, MACE-MPA-0, has 0.31 eV."]}, "run_times": {"this_property": ["The learned potential PET-OMat, relaxations and nudged elastic bands for an interstitial's hops, then single points of the smaller cell in MACE-MPA-0 (67 atoms, at least 8 paths, minima and saddles relaxed again with 199 atoms): 13 min on 16 vCPUs (AMD EPYC).", "The learned potential PET-OMat, finite-difference Hessian to precondition DFT's steps, 2 runs (67 atoms): 38 to 94 s each on 4 vCPUs (AMD EPYC).", "Our DFT code, r²SCAN single point, 5 runs (67 atoms, 1 k-point, charged cell): 21 to 42 s each on 4 vCPUs, summing to 2.6 min.", "Together these used 3.7 vCPU-hours."]}}